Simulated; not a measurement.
{"formula": "KrF2", "space_group": "P4_2/mnm", "property": "relaxed structure and formation energy", "method": {"name": "r²SCAN+rVV10", "program": "dft", "known_error": "On crystals of molecules or chains in our tests, it missed measured formation enthalpies by 0.07 eV per atom and volumes by 3% on average; but in 131 F-rich crystals, r²SCAN+rVV10, mostly without a U, made every volume smaller than the measured one, by 6% on average. Its competing phases and elements may have used any of our builds. Put on one zero, their energies agreed within 0.13 meV per atom in nine of ten, but about one magnetic run in fifty ended in another state."}, "notes": ["A learned potential took the relaxation's first steps, and DFT finished it. No distortion of lower symmetry was looked for, except any that an order of spins or orbitals brings, so the crystal may be unstable against one.", "The hull is built from a list of measured and predicted phases of these elements, in the same method. Most of those were relaxed by a learned potential and then loosely by DFT, which in a few left the potential's cell as it was.", "The cohesive energy is relative to free atoms, and not to free molecules.", "A real form can lie above another if it is made at high pressure or temperature. DFT can also misrank two forms, as r²SCAN puts rutile above anatase, and hcp Co above bcc.", "In a crystal of molecules, the gap in r²SCAN+rVV10 was typically 35 to 45% narrower than by G₀W₀ in our tests."], "structure": {"cell": {"a": 4.481, "c": 5.732}, "sites": [["Kr", "2a", 0, 0, 0], ["F", "4f", 0.2998, 0.2998, 0]], "relaxed_in": "r²SCAN+rVV10", "before_relaxation": {"source": "a calculated one from the Materials Project", "space_group": "P4_2/mnm", "cell": {"a": 4.533, "c": 5.849}, "sites": [["Kr", "2a", 0, 0, 0], ["F", "4f", 0.2987, 0.2987, 0]]}}, "values": {"formation_energy_eV_per_atom": -0.136, "energy_above_hull_meV_per_atom": 19, "cohesive_energy_eV_per_atom": 0.73, "band_gap_eV": 3.27, "gap_is_direct": false, "least_direct_gap_eV": 3.52, "density_g_per_cm3": 3.51, "volume_Å3_per_atom": 19.18, "magnetic_order": "none", "dimensions_of_bonding": 0, "is_polar": false, "nearest_neighbours_Å": {"Kr–F": 1.9}, "neighbours": {"Kr": "2 F at 1.90 Å (180° apart)", "F": "1 Kr at 1.90 Å"}, "lowest_mixture_of_other_formulas": [{"formula": "F2", "space_group": "Cmce", "share_of_atoms": 0.667, "formation_energy_eV_per_atom": -0.092, "structure_is_from": "the Materials Project"}, {"formula": "Kr", "space_group": "Fm-3m", "share_of_atoms": 0.333, "formation_energy_eV_per_atom": -0.135, "structure_is_from": "the Materials Project"}], "energy_above_that_mixture_meV_per_atom": -30}, "measured": ["Measured on KrF2 (solid): density 3.24 g/cm³ (tetragonal, calculated from lattice constants, X-ray).", "Measured on KrF2 (tetragonal): density 3.24 g/cm³ (298 K).", "Measured on KrF2 (solid): formation enthalpy 15.5 kJ/mol, or 0.0535 eV/atom (298 K).", "Measured on KrF2 (solid): formation enthalpy 20 kJ/mol, or 0.0691 eV/atom (298 K).", "Measured on KrF2 (solid): formation enthalpy 15.5 kJ/mol (298 K)."], "notes_on_the_results": {"notes": ["The strongest bonds, judged by their lengths, form separate KrF₂ groups, and the shortest contact between those is F–F at 2.54 Å.", "The formation energy is relative to Kr atoms and F₂ molecules.", "The crystal lies 19 meV per atom above another structure of this formula, a measured one (COD 4319839) in space group I4/mmm. That structure has a formation energy of −0.155 eV per atom and 17.6 Å³ per atom, and is listed with 3 atoms in its primitive cell. It is made of separate KrF₂ molecules with the same bonds as the crystal's. On its own mesh of k-points, that structure's gap is 3.5 eV in r²SCAN+rVV10.", "The relaxed crystal is itself among the listed phases, one from the Materials Project, and the Materials Project or the COD lists a sample in its space group.", "No moments survive from a start with parallel spins.", "The band gap is indirect, from Γ to a point near k = (0.26, 0.26, 0). The least direct gap lies at a point near k = (0.23, 0.23, 0). Here k is in the reciprocal axes of the conventional cell."]}, "run_times": {"relaxation_and_ground_state": ["r²SCAN+rVV10 single point (6 atoms, 72 k-points, spin-polarised): 5 s on 4 vCPUs (Intel Xeon).", "r²SCAN+rVV10 relaxation, 2 runs (6 atoms): 6 s (360 k-points, 2 steps) and 13 s (72 k-points, 7 steps) on 4 vCPUs (Intel Xeon).", "r²SCAN+rVV10 single point with band energies, 3 runs (6 atoms, 72 k-points): from 5 s (bands at 18 k-points) to 13 s (bands at 95 k-points) on 4 vCPUs (Intel Xeon), summing to 25 s.", "Together these used 3.3 vCPU-minutes."]}}